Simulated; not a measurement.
{"material": "amorphous SiO₂/largely crystalline HfO₂ with an oxide layer of 75% Nb and 25% Sn", "family": "dipole layers between amorphous silica and largely crystalline hafnia", "design": {"dopant": "Nb", "codopant": "Sn", "share": 25}, "added_cations_1e14_per_cm2": {"Nb": 5.44, "Sn": 1.81}, "method": "Learned potentials made this structure. NEP89 quenched the two films, and PET-MAD relaxed them, and then, with every mass set to 25 u, melted the middle of the stack at 5000 K, held it at 3200 K for 4.5 ps, cooled it to 1400 K in 9 ps and then to 100 K, and relaxed it. r²SCAN at 500 eV (PAW, Γ point, dipole correction) then relaxed it for up to 12 steps, towards 0.12 eV/Å. Atoms tagged 0 stayed where the potentials put them, and those tagged 2 moved as one body. The undoped stacks' and crystalline oxides' values were calculated beforehand in the DFT code, with the same PAW files. A threshold shift is the vacuum step of a blank, which is the same stack with a layer of HfO₂, less this stack's.", "check_against_measurements": "This method missed its check: for six elements, differences between mean shifts were 0.32 V off, where 0.25 was allowed and predicting no change gives 0.44. That supports a large change's direction, and not its size. The other quantities are unchecked. No measured shift was compared for Nb. No measured shift was compared for Sn.", "limits": "There is no silicon channel, gate metal or fixed charge, and the layer was put at the interface by hand. The potentials have no explicit long-range electrostatics. PET-MAD's energies favour large dipoles more than r²SCAN's do, so it probably exaggerates differences between layers. The slab's free faces can set its gap. The melt's height is fixed by an assumed volume for each oxide, which the added thickness mostly repeats.", "note": "This is one small glass. Its step scatters from glass to glass by 0.6 to 1.2 V, depending on the layer, so only the mean of many is a prediction. A state's shares are as the DFT code divides it among the atoms, and another division would give other shares.", "zero_of_the_shifts": "The blank only adds HfO₂ to HfO₂, which should shift nothing, yet its vacuum step lies 0.26 ± 0.05 V from that of the stack with no layer, for an unknown cause. So the zero of these shifts is unsure by about that much, and those from the blank were mostly more negative than the measured ones. This layer's mean shift is negative from the blank and positive from the stack with no layer, so the calculation doesn't show which way it moves a threshold.", "threshold_shift_of_all_cells_V": {"mean": -0.261, "standard_error": 0.077, "cells": 123, "mean_from_the_stack_with_no_layer": 0.012}, "r2SCAN": {"vacuum_step_hafnia_less_silica_eV": -0.532, "slab_gap_eV": 3.234, "highest_filled_state_shares": {"Si": 0.0, "O": 0.96, "Hf": 0.04, "Sn": 0.0, "Nb": 0.0}, "lowest_empty_state_shares": {"Si": 0.0, "O": 0.35, "Hf": 0.05, "Sn": 0.07, "Nb": 0.52}, "threshold_shift_V": -1.263, "largest_force_left_eV_per_angstrom": 0.088, "dopants": {"Nb": {"effective_coordination_number": 4.6, "oxygen_bond_angstrom": 1.915, "share_of_its_oxygens_on_Si": 0.26, "share_of_its_oxygens_on_Hf": 0.52}, "Sn": {"effective_coordination_number": 5.47, "oxygen_bond_angstrom": 2.072, "share_of_its_oxygens_on_Si": 0.0, "share_of_its_oxygens_on_Hf": 0.67}}, "Si_O_Si_bridges": 44, "oxygens_on_one_Si": 7, "O_O_bonds": 0}, "structure_from_the_learned_potentials": {"cell_angstrom": [10.5, 10.5, 30.0], "elements": "Si O O Si O O Si O O O O O O O O O O O Si Si O Si O O O O Si Si O O Si O O Si Si O Si O Si Si O O O O Si Si O O O O O O O Si Si O O O Si Si Si O O Si O O O Si O O O Si O O O O Hf O O O O Hf O O O O Hf O O O O O O Hf O Hf O O Hf O O O O Hf Hf Hf Hf Hf O Hf Hf Hf Hf O Hf Hf Hf O Hf O O O O Hf O Hf O O O O O O O O O O Hf O O Hf O Hf O O O O O O O O Sn O Sn Nb Nb Nb O Nb O O O O Nb O O O O O O Nb O", "tags": "001001101000110110010000100110111011001001111000011011011100100101110101111211211112112222121222212212221121211121221122111221112212122211222112111111111111111111111111111", "positions_angstrom": [[9.808, 4.388, 6.28], [6.827, 3.411, 8.073], [4.195, 4.239, 16.127], [0.954, 9.727, 6.727], [6.502, 7.398, 5.731], [4.971, 6.356, 9.999], [2.832, 4.46, 9.384], [2.878, 5.903, 8.636], [8.381, 7.844, 10.002], [0.759, 0.532, 5.741], [5.803, 4.938, 6.283], [9.678, 7.114, 7.735], [4.784, 4.995, 12.479], [1.268, 3.912, 9.353], [9.866, 4.404, 7.894], [3.382, 8.371, 9.787], [8.451, 1.075, 12.215], [4.779, 7.23, 7.568], [6.358, 0.833, 6.715], [9.578, 1.524, 11.114], [8.28, 4.0, 5.885], [10.03, 7.358, 6.172], [0.396, 3.266, 5.787], [7.738, 0.859, 7.614], [6.671, 4.073, 10.554], [0.888, 8.255, 6.046], [6.811, 3.658, 6.477], [8.197, 7.707, 11.573], [4.258, 10.249, 11.439], [4.859, 0.7, 7.431], [10.121, 4.096, 9.438], [4.6, 7.7, 12.122], [9.367, 2.871, 10.216], [3.263, 0.778, 7.865], [5.853, 3.249, 9.364], [2.9, 4.684, 10.974], [3.914, 7.117, 8.911], [10.159, 9.804, 7.749], [8.209, 10.195, 13.07], [6.037, 6.415, 6.926], [4.265, 3.652, 8.892], [2.428, 3.425, 13.23], [5.722, 1.695, 9.9], [0.514, 6.648, 14.24], [5.252, 6.305, 11.589], [0.844, 1.93, 6.592], [7.196, 6.24, 8.085], [6.655, 10.052, 5.734], [10.175, 5.834, 5.605], [4.115, 2.412, 11.673], [0.452, 1.876, 11.941], [2.39, 1.992, 7.155], [2.101, 8.629, 12.167], [4.341, 1.181, 10.642], [7.415, 8.677, 6.128], [7.038, 6.373, 11.661], [2.707, 6.542, 16.417], [3.218, 1.005, 9.47], [9.21, 0.554, 8.261], [8.287, 7.394, 8.503], [3.57, 3.859, 12.179], [6.299, 2.237, 5.87], [8.869, 8.301, 5.484], [3.546, 8.764, 11.404], [10.222, 1.77, 7.792], [9.179, 5.226, 10.288], [7.502, 9.023, 12.147], [7.933, 4.807, 11.309], [7.6, 8.695, 7.771], [9.349, 0.427, 9.897], [2.43, 9.941, 7.395], [1.063, 2.464, 13.396], [1.235, 7.987, 18.421], [8.368, 4.446, 12.794], [6.316, 5.555, 20.802], [6.328, 9.082, 24.505], [7.936, 6.753, 20.335], [2.87, 0.256, 20.795], [2.83, 9.084, 24.507], [9.778, 5.521, 20.859], [2.727, 9.75, 16.98], [2.717, 4.161, 19.325], [9.86, 0.374, 20.87], [4.575, 6.679, 22.502], [2.833, 7.979, 20.461], [6.406, 2.71, 19.771], [4.573, 2.681, 24.079], [9.826, 6.643, 24.464], [1.076, 9.403, 22.693], [2.826, 3.829, 24.516], [7.603, 7.752, 18.525], [6.324, 1.388, 24.449], [6.37, 0.352, 20.816], [2.827, 0.018, 22.973], [1.069, 1.433, 22.494], [6.328, 0.019, 22.977], [4.572, 1.428, 22.493], [4.168, 5.49, 18.751], [9.828, 0.023, 22.979], [9.828, 9.086, 24.511], [6.529, 9.903, 17.077], [4.578, 9.401, 22.688], [8.077, 1.432, 22.497], [4.578, 7.935, 24.083], [9.916, 9.395, 18.556], [8.139, 1.484, 20.336], [1.074, 2.681, 24.084], [2.882, 9.413, 18.985], [6.321, 3.83, 24.506], [1.033, 6.942, 20.301], [8.293, 6.522, 16.968], [1.137, 1.451, 20.446], [8.079, 7.935, 24.084], [6.271, 8.071, 20.633], [6.325, 5.269, 22.982], [2.825, 5.27, 22.989], [4.597, 6.762, 20.34], [0.997, 5.353, 19.024], [1.077, 7.937, 24.088], [9.825, 1.39, 24.454], [4.662, 7.975, 18.507], [2.902, 2.777, 20.752], [8.428, 5.257, 18.75], [9.827, 5.273, 22.99], [8.08, 6.681, 22.501], [4.556, 6.465, 16.934], [10.42, 0.174, 16.863], [8.176, 10.408, 19.017], [8.077, 4.155, 22.696], [8.081, 9.404, 22.691], [2.824, 5.492, 20.892], [2.827, 6.642, 24.46], [9.768, 8.001, 20.153], [2.822, 1.388, 24.444], [1.076, 4.156, 22.701], [6.33, 6.639, 24.454], [6.341, 9.409, 19.106], [1.21, 8.901, 15.046], [4.572, 4.152, 22.691], [8.075, 2.683, 24.083], [9.824, 3.832, 24.516], [4.629, 1.63, 20.284], [1.103, 10.453, 19.086], [1.073, 6.684, 22.506], [0.024, 3.463, 14.133], [9.81, 2.894, 20.874], [4.621, 0.074, 18.969], [5.178, 8.039, 15.623], [8.718, 2.735, 18.636], [1.007, 2.911, 18.965], [0.907, 7.232, 16.387], [8.186, 6.421, 14.953], [7.034, 3.688, 17.953], [9.966, 4.056, 19.443], [1.516, 0.33, 16.022], [0.536, 8.255, 13.343], [8.262, 3.933, 15.938], [5.735, 9.84, 15.502], [3.984, 2.714, 18.513], [2.34, 1.947, 16.567], [7.149, 10.336, 14.278], [9.69, 9.657, 13.472], [4.227, 2.506, 16.584], [4.543, 0.79, 15.421], [6.099, 2.318, 16.921], [9.611, 7.383, 12.219], [10.123, 5.601, 16.476], [9.618, 8.119, 16.956], [1.394, 1.112, 14.214], [9.184, 4.802, 14.685], [6.418, 5.508, 17.188]]}, "structure_after_r2SCAN": {"cell_angstrom": [10.5, 10.5, 30.0], "elements": "Si O O Si O O Si O O O O O O O O O O O Si Si O Si O O O O Si Si O O Si O O Si Si O Si O Si Si O O O O Si Si O O O O O O O Si Si O O O Si Si Si O O Si O O O Si O O O Si O O O O Hf O O O O Hf O O O O Hf O O O O O O Hf O Hf O O Hf O O O O Hf Hf Hf Hf Hf O Hf Hf Hf Hf O Hf Hf Hf O Hf O O O O Hf O Hf O O O O O O O O O O Hf O O Hf O Hf O O O O O O O O Sn O Sn Nb Nb Nb O Nb O O O O Nb O O O O O O Nb O", "tags": "001001101000110110010000100110111011001001111000011011011100100101110101111211211112112222121222212212221121211121221122111221112212122211222112111111111111111111111111111", "positions_angstrom": [[9.808, 4.388, 6.28], [6.827, 3.411, 8.073], [4.404, 4.43, 15.757], [0.954, 9.727, 6.727], [6.502, 7.398, 5.731], [4.987, 6.361, 9.978], [2.844, 4.467, 9.386], [2.878, 5.903, 8.636], [8.395, 7.882, 9.98], [0.759, 0.532, 5.741], [5.803, 4.938, 6.283], [9.678, 7.114, 7.735], [4.858, 5.042, 12.453], [1.281, 3.932, 9.363], [9.866, 4.404, 7.894], [3.435, 8.412, 9.737], [8.556, 1.143, 12.175], [4.779, 7.23, 7.568], [6.358, 0.833, 6.715], [9.651, 1.576, 11.055], [8.28, 4.0, 5.885], [10.03, 7.358, 6.172], [0.396, 3.266, 5.787], [7.738, 0.859, 7.614], [6.677, 4.097, 10.534], [0.888, 8.255, 6.046], [6.811, 3.658, 6.477], [8.251, 7.729, 11.552], [4.328, 10.279, 11.41], [4.859, 0.7, 7.431], [10.139, 4.132, 9.43], [4.664, 7.749, 12.066], [9.36, 2.912, 10.175], [3.263, 0.778, 7.865], [5.856, 3.262, 9.358], [2.946, 4.732, 10.962], [3.914, 7.117, 8.911], [10.159, 9.804, 7.749], [8.324, 10.243, 12.982], [6.037, 6.415, 6.926], [4.265, 3.652, 8.892], [2.521, 3.48, 13.194], [5.756, 1.7, 9.867], [0.635, 6.626, 14.062], [5.311, 6.348, 11.559], [0.844, 1.93, 6.592], [7.196, 6.24, 8.085], [6.655, 10.052, 5.734], [10.175, 5.834, 5.605], [4.174, 2.465, 11.618], [0.57, 1.945, 11.777], [2.39, 1.992, 7.155], [2.158, 8.669, 12.048], [4.379, 1.208, 10.619], [7.415, 8.677, 6.128], [7.08, 6.404, 11.618], [2.872, 6.574, 16.17], [3.235, 1.018, 9.466], [9.21, 0.554, 8.261], [8.287, 7.394, 8.503], [3.655, 3.914, 12.15], [6.299, 2.237, 5.87], [8.869, 8.301, 5.484], [3.613, 8.802, 11.346], [10.222, 1.77, 7.792], [9.189, 5.279, 10.218], [7.581, 9.069, 12.09], [7.958, 4.834, 11.242], [7.6, 8.695, 7.771], [9.388, 0.447, 9.883], [2.43, 9.941, 7.395], [1.183, 2.485, 13.243], [1.513, 8.197, 18.108], [8.472, 4.472, 12.688], [6.561, 5.762, 20.444], [6.585, 9.311, 24.138], [8.168, 6.964, 19.998], [3.115, 0.48, 20.442], [3.087, 9.314, 24.14], [10.039, 5.722, 20.494], [3.091, 9.9, 16.621], [2.949, 4.368, 18.965], [10.119, 0.566, 20.46], [4.832, 6.908, 22.136], [3.085, 8.198, 20.152], [6.637, 2.907, 19.387], [4.83, 2.91, 23.712], [10.084, 6.872, 24.097], [1.334, 9.633, 22.327], [3.084, 4.059, 24.149], [7.769, 7.937, 18.194], [6.581, 1.617, 24.083], [6.631, 0.584, 20.464], [3.084, 0.248, 22.606], [1.326, 1.662, 22.127], [6.586, 0.248, 22.61], [4.83, 1.658, 22.126], [4.425, 5.66, 18.426], [10.085, 0.252, 22.613], [10.085, 9.316, 24.144], [6.583, 10.084, 16.783], [4.835, 9.631, 22.321], [8.334, 1.661, 22.13], [4.836, 8.164, 23.716], [10.174, 9.626, 18.258], [8.388, 1.688, 19.964], [1.331, 2.91, 23.717], [3.161, 9.601, 18.668], [6.579, 4.059, 24.14], [1.294, 7.143, 19.973], [8.472, 6.697, 16.686], [1.396, 1.673, 20.075], [8.337, 8.164, 23.717], [6.508, 8.284, 20.325], [6.582, 5.499, 22.616], [3.082, 5.5, 22.622], [4.843, 6.959, 19.994], [1.238, 5.579, 18.661], [1.334, 8.166, 23.722], [10.082, 1.62, 24.087], [4.88, 8.151, 18.186], [3.143, 3.001, 20.396], [8.626, 5.447, 18.443], [10.084, 5.502, 22.623], [8.337, 6.91, 22.135], [4.75, 6.61, 16.6], [10.654, 0.291, 16.522], [8.404, 10.604, 18.64], [8.335, 4.384, 22.33], [8.338, 9.633, 22.324], [3.054, 5.707, 20.524], [3.084, 6.871, 24.093], [10.013, 8.192, 19.797], [3.08, 1.617, 24.078], [1.333, 4.386, 22.335], [6.587, 6.868, 24.087], [6.578, 9.609, 18.799], [1.382, 8.911, 14.866], [4.829, 4.381, 22.324], [8.332, 2.913, 23.717], [10.081, 4.061, 24.149], [4.869, 1.848, 19.935], [1.398, 10.687, 18.693], [1.33, 6.913, 22.139], [0.125, 3.443, 13.989], [10.057, 3.104, 20.505], [4.864, 0.272, 18.667], [5.281, 8.173, 15.292], [8.952, 2.931, 18.284], [1.242, 3.128, 18.606], [1.099, 7.294, 16.212], [8.372, 6.526, 14.681], [7.255, 3.85, 17.585], [10.203, 4.279, 19.084], [1.788, 0.461, 15.768], [0.631, 8.274, 13.229], [8.431, 4.069, 15.731], [5.754, 9.998, 15.24], [4.198, 2.896, 18.149], [2.508, 2.13, 16.252], [7.257, 10.448, 14.153], [9.798, 9.687, 13.356], [4.418, 2.696, 16.219], [4.651, 1.025, 15.027], [6.28, 2.498, 16.559], [9.679, 7.384, 12.134], [10.291, 5.693, 16.29], [9.84, 8.243, 16.729], [1.592, 1.088, 13.932], [9.398, 4.909, 14.485], [6.609, 5.682, 16.871]]}, "run_times": ["melt and quench of 2 cells with the learned potential PET-MAD, 64 runs (171 atoms): 3,361 to 6,929 s each on 4 vCPUs (AMD EPYC, Intel Xeon).", "r²SCAN relaxation, 128 runs (171 atoms): 155 to 892 s each on 16 vCPUs (AMD EPYC, Intel Xeon).", "HSE06 single point, 4 runs (171 atoms): 633 to 824 s each on 16 vCPUs (AMD EPYC, Intel Xeon)."]}